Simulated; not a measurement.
{"material": "amorphous SiO₂/largely crystalline HfO₂ with an oxide layer of Yb", "family": "dipole layers between amorphous silica and largely crystalline hafnia", "design": {"dopant": "Yb", "codopant": null, "share": 50}, "added_cations_1e14_per_cm2": {"Yb": 7.26}, "method": "Learned potentials made this structure. NEP89 quenched the two films, and PET-MAD relaxed them, and then, with every mass set to 25 u, melted the middle of the stack at 5000 K, held it at 3200 K for 4.5 ps, cooled it to 1400 K in 9 ps and then to 100 K, and relaxed it. r²SCAN in VASP at 420 eV (PAW, Γ point, dipole correction) then relaxed it for up to 12 steps, towards 0.12 eV/Å. Atoms tagged 0 stayed where the potentials put them, and those tagged 2 moved as one body. A threshold shift is the vacuum step of a blank, which is the same stack with a layer of HfO₂, less this stack's. The learned potential is poor for open 4f shells, so it melted Lu in place of Yb, and only the DFT relaxation tells the two apart. There Yb is trivalent, with its 4f electrons held in the core, so their levels are left out of the gap. Our DFT code has no PAW file of Eu, Gd or Yb with 4f in the core, so VASP calculated these cells. The undoped ones are our DFT code's.", "check_against_measurements": "This method missed its check: for six elements, differences between mean shifts were 0.32 V off, where 0.25 was allowed and predicting no change gives 0.44. That supports a large change's direction, and not its size. The other quantities are unchecked. No measured shift was compared for Yb.", "limits": "There is no silicon channel, gate metal or fixed charge, and the layer was put at the interface by hand. The potentials have no explicit long-range electrostatics. PET-MAD's energies favour large dipoles more than r²SCAN's do, so it probably exaggerates differences between layers. The slab's free faces can set its gap. The melt's height is fixed by an assumed volume for each oxide, which the added thickness mostly repeats.", "note": "This is one small glass. Its step scatters from glass to glass by 0.6 to 1.2 V, depending on the layer, so only the mean of many is a prediction. A state's shares are of its weight inside VASP's PAW spheres, and another division would give other shares.", "zero_of_the_shifts": "The blank only adds HfO₂ to HfO₂, which should shift nothing, yet its vacuum step lies 0.26 ± 0.05 V from that of the stack with no layer, for an unknown cause. So the zero of these shifts is unsure by about that much, and those from the blank were mostly more negative than the measured ones.", "threshold_shift_of_all_cells_V": {"mean": -0.272, "standard_error": 0.088, "cells": 127, "mean_from_the_stack_with_no_layer": -0.004}, "r2SCAN": {"vacuum_step_hafnia_less_silica_eV": -1.715, "slab_gap_eV": 3.47, "highest_filled_state_shares": {"O": 0.86, "Si": 0.01, "Hf": 0.01, "Yb": 0.13}, "lowest_empty_state_shares": {"O": 0.14, "Si": 0.0, "Hf": 0.85, "Yb": 0.0}, "threshold_shift_V": -0.288, "largest_force_left_eV_per_angstrom": 0.741, "dopants": {"Yb": {"effective_coordination_number": 5.48, "oxygen_bond_angstrom": 2.231, "share_of_its_oxygens_on_Si": 0.34, "share_of_its_oxygens_on_Hf": 0.62}}, "Si_O_Si_bridges": 43, "oxygens_on_one_Si": 10, "O_O_bonds": 0}, "structure_from_the_learned_potentials": {"cell_angstrom": [10.5, 10.5, 30.0], "elements": "O O Si O Si Si Si O O O O Si O O O O O O O Si O Si O Si O Si Si O O Si O Si O O O O O Si O O Si O Si Si O O Si O O O O Si Si O O O Si O Si O O O O O O O O Si O Si Si O Hf O O Hf O Hf O O Hf O Hf O O O O O Hf Hf O O Hf O O O O Hf O O Hf O O O O O O O Hf Hf O O O O Hf O Hf O Hf Hf O O Hf Hf Hf O O Hf O O Hf O Hf O O O O Hf O Hf O O O O Yb O O O O Yb Yb O O Yb O Yb Yb O Yb O O O Yb O", "tags": "01110001101101101001010101101101101111000100010111111011000110001001110122111111122221211221121121211211112212212122222112221121222221112211212111111111111111111111", "positions_angstrom": [[1.367, 3.552, 9.421], [2.27, 5.681, 10.921], [6.828, 4.941, 9.978], [5.214, 9.596, 12.843], [2.68, 0.043, 7.626], [1.785, 3.06, 7.925], [7.221, 2.867, 6.31], [1.126, 4.641, 16.186], [9.339, 0.375, 10.684], [1.906, 1.447, 7.858], [2.77, 9.502, 13.925], [4.017, 10.477, 13.448], [5.672, 4.278, 9.013], [0.917, 7.274, 17.119], [7.668, 9.216, 11.884], [3.459, 10.0, 8.972], [6.584, 7.485, 13.383], [0.466, 3.497, 7.0], [2.461, 7.602, 8.952], [5.072, 2.555, 14.396], [6.526, 1.433, 5.909], [1.329, 8.805, 13.475], [8.234, 2.994, 7.662], [7.824, 10.38, 10.778], [9.153, 5.465, 6.932], [6.729, 9.111, 13.197], [9.428, 4.456, 12.637], [6.089, 9.77, 7.143], [7.049, 1.173, 11.33], [7.226, 2.613, 12.04], [8.081, 5.749, 9.25], [0.322, 10.329, 10.922], [10.437, 4.466, 11.382], [5.876, 3.805, 6.523], [3.453, 1.0, 12.333], [0.343, 8.75, 14.736], [6.256, 5.933, 11.157], [1.462, 4.272, 10.868], [10.291, 7.312, 8.245], [7.688, 7.738, 7.72], [4.943, 3.433, 7.834], [0.53, 9.566, 12.317], [8.811, 6.591, 8.053], [9.366, 3.856, 6.78], [3.839, 0.305, 6.478], [3.634, 8.048, 11.081], [5.399, 0.698, 6.875], [2.197, 3.357, 12.006], [8.941, 5.04, 16.447], [7.279, 9.797, 14.516], [1.686, 7.326, 12.867], [2.955, 6.802, 11.916], [10.17, 4.34, 15.583], [5.242, 8.067, 8.933], [7.318, 3.652, 10.806], [3.868, 6.104, 13.022], [3.756, 8.474, 9.504], [8.5, 3.417, 5.39], [6.584, 8.789, 8.31], [8.486, 5.754, 12.495], [3.319, 6.482, 18.541], [1.533, 9.385, 7.33], [3.312, 3.668, 7.623], [7.314, 9.8, 9.359], [8.618, 3.043, 12.819], [0.505, 9.265, 9.722], [5.182, 1.82, 8.065], [2.011, 1.762, 12.392], [10.369, 4.706, 13.988], [6.881, 6.002, 12.689], [1.046, 8.33, 8.508], [1.24, 1.15, 11.071], [8.533, 9.514, 23.075], [5.035, 0.45, 24.602], [3.266, 6.296, 15.659], [1.537, 0.195, 18.825], [1.521, 9.146, 20.944], [5.106, 5.559, 18.866], [8.5, 8.991, 20.823], [5.482, 1.788, 19.858], [10.207, 2.899, 20.399], [10.28, 5.382, 22.794], [1.528, 4.263, 23.079], [3.283, 0.126, 22.791], [3.281, 5.373, 22.784], [6.05, 6.071, 17.133], [10.283, 0.131, 22.783], [7.181, 1.231, 17.518], [10.361, 7.919, 20.418], [6.782, 6.849, 24.176], [1.53, 0.448, 24.604], [6.351, 5.103, 13.879], [4.735, 10.47, 19.365], [1.528, 2.89, 24.554], [5.973, 2.618, 13.051], [10.178, 3.791, 18.649], [5.027, 2.892, 24.557], [8.064, 6.418, 17.695], [3.28, 2.848, 22.597], [4.658, 0.928, 14.625], [6.911, 3.18, 20.47], [8.53, 5.702, 24.61], [3.208, 9.129, 18.894], [1.621, 3.744, 20.762], [1.422, 6.604, 20.328], [3.046, 1.018, 20.047], [10.281, 8.105, 22.597], [6.781, 8.103, 22.593], [6.595, 8.077, 20.502], [10.282, 6.852, 24.182], [5.032, 5.7, 24.599], [4.886, 6.847, 20.509], [10.283, 2.855, 22.596], [8.59, 4.138, 21.03], [3.283, 6.847, 24.172], [3.282, 8.099, 22.588], [10.283, 1.598, 24.177], [6.783, 0.13, 22.786], [6.783, 1.596, 24.181], [3.419, 2.936, 20.352], [8.33, 1.956, 19.758], [8.533, 0.448, 24.603], [1.532, 9.513, 23.075], [3.282, 1.596, 24.182], [10.328, 8.861, 16.659], [5.058, 4.164, 20.898], [8.531, 8.143, 24.549], [3.058, 7.742, 20.412], [5.031, 8.141, 24.546], [8.534, 2.89, 24.551], [5.031, 4.258, 23.078], [6.783, 5.378, 22.787], [8.532, 4.265, 23.081], [4.045, 3.732, 18.535], [6.528, 9.42, 18.937], [9.623, 6.566, 19.036], [1.534, 8.142, 24.548], [5.033, 9.512, 23.075], [7.032, 6.439, 19.456], [5.461, 2.414, 17.575], [1.534, 5.701, 24.605], [10.423, 9.163, 18.843], [6.777, 2.851, 22.6], [3.739, 3.426, 14.465], [2.421, 4.982, 14.322], [1.362, 1.63, 13.844], [5.918, 2.906, 15.752], [0.085, 1.011, 19.967], [4.675, 0.587, 17.459], [6.431, 9.865, 16.407], [8.644, 10.487, 19.002], [6.776, 3.852, 18.522], [1.649, 9.866, 16.83], [3.015, 8.045, 16.848], [9.81, 2.772, 15.734], [5.242, 6.511, 15.052], [8.635, 2.808, 17.484], [4.962, 8.461, 16.022], [0.955, 1.331, 15.924], [4.984, 9.321, 21.019], [9.725, 0.405, 17.094], [1.745, 1.822, 17.789], [1.066, 5.536, 18.308], [8.304, 8.252, 16.984]]}, "structure_after_r2SCAN": {"cell_angstrom": [10.5, 10.5, 30.0], "elements": "O O Si O Si Si Si O O O O Si O O O O O O O Si O Si O Si O Si Si O O Si O Si O O O O O Si O O Si O Si Si O O Si O O O O Si Si O O O Si O Si O O O O O O O O Si O Si Si O Hf O O Hf O Hf O O Hf O Hf O O O O O Hf Hf O O Hf O O O O Hf O O Hf O O O O O O O Hf Hf O O O O Hf O Hf O Hf Hf O O Hf Hf Hf O O Hf O O Hf O Hf O O O O Hf O Hf O O O O Yb O O O O Yb Yb O O Yb O Yb Yb O Yb O O O Yb O", "tags": "01110001101101101001010101101101101111000100010111111011000110001001110122111111122221211221121121211211112212212122222112221121222221112211212111111111111111111111", "positions_angstrom": [[1.367, 3.552, 9.421], [2.294, 5.671, 10.861], [6.828, 4.948, 9.958], [5.093, 9.456, 13.017], [2.68, 0.043, 7.626], [1.785, 3.06, 7.925], [7.221, 2.867, 6.31], [1.229, 3.968, 16.097], [9.291, 0.258, 10.792], [1.906, 1.447, 7.858], [2.612, 9.591, 14.016], [3.921, 10.445, 13.456], [5.672, 4.278, 9.013], [0.923, 6.643, 16.948], [7.473, 9.194, 11.917], [3.459, 10.0, 8.972], [6.556, 7.308, 13.399], [0.466, 3.497, 7.0], [2.461, 7.602, 8.952], [5.29, 2.408, 14.473], [6.526, 1.433, 5.909], [1.304, 8.721, 13.459], [8.234, 2.994, 7.662], [7.758, 10.325, 10.805], [9.153, 5.465, 6.932], [6.617, 8.943, 13.265], [9.471, 4.34, 12.611], [6.089, 9.77, 7.143], [7.01, 1.191, 11.156], [7.242, 2.552, 11.993], [8.081, 5.749, 9.25], [0.303, 10.299, 10.942], [10.527, 4.399, 11.404], [5.876, 3.805, 6.523], [3.449, 0.838, 12.183], [0.298, 8.61, 14.701], [6.31, 5.986, 11.108], [1.526, 4.259, 10.85], [10.291, 7.312, 8.245], [7.688, 7.738, 7.72], [4.943, 3.433, 7.834], [0.534, 9.552, 12.336], [8.811, 6.591, 8.053], [9.366, 3.856, 6.78], [3.839, 0.305, 6.478], [3.679, 7.994, 11.073], [5.399, 0.698, 6.875], [2.342, 3.331, 11.945], [9.048, 4.344, 16.412], [7.206, 9.573, 14.595], [1.768, 7.318, 12.818], [3.016, 6.724, 11.903], [10.26, 3.701, 15.493], [5.242, 8.067, 8.933], [7.28, 3.682, 10.838], [3.875, 5.902, 12.954], [3.756, 8.474, 9.504], [8.5, 3.417, 5.39], [6.584, 8.789, 8.31], [8.597, 5.686, 12.46], [3.39, 5.765, 18.404], [1.533, 9.385, 7.33], [3.312, 3.668, 7.623], [7.314, 9.8, 9.359], [8.681, 2.912, 12.713], [0.505, 9.265, 9.722], [5.182, 1.82, 8.065], [2.085, 1.734, 12.328], [10.379, 4.393, 14.0], [6.983, 5.925, 12.61], [1.046, 8.33, 8.508], [1.145, 1.18, 11.103], [8.622, 8.692, 22.979], [5.124, -0.373, 24.506], [3.138, 5.936, 15.422], [1.616, -0.476, 18.748], [1.603, 8.376, 20.882], [5.169, 4.837, 18.719], [8.582, 8.236, 20.76], [5.564, 1.054, 19.779], [10.28, 2.21, 20.296], [10.369, 4.56, 22.697], [1.617, 3.44, 22.983], [3.372, -0.696, 22.694], [3.37, 4.551, 22.688], [6.12, 5.384, 16.999], [10.372, -0.691, 22.686], [7.247, 0.493, 17.533], [10.437, 7.208, 20.316], [6.872, 6.027, 24.079], [1.62, -0.374, 24.507], [6.516, 4.838, 13.661], [4.805, 9.738, 19.32], [1.617, 2.068, 24.457], [6.092, 2.345, 13.101], [10.252, 3.08, 18.551], [5.117, 2.069, 24.461], [8.126, 5.713, 17.581], [3.369, 2.025, 22.501], [4.412, 0.97, 14.626], [6.987, 2.46, 20.382], [8.619, 4.879, 24.513], [3.274, 8.426, 18.864], [1.708, 2.993, 20.706], [1.476, 5.892, 20.15], [3.13, 0.304, 19.95], [10.37, 7.282, 22.5], [6.871, 7.28, 22.496], [6.67, 7.309, 20.411], [10.371, 6.03, 24.085], [5.121, 4.878, 24.502], [4.961, 6.098, 20.372], [10.372, 2.033, 22.499], [8.668, 3.41, 20.955], [3.372, 6.024, 24.076], [3.371, 7.277, 22.492], [10.372, 0.776, 24.081], [6.873, -0.692, 22.689], [6.872, 0.774, 24.084], [3.503, 2.212, 20.262], [8.421, 1.252, 19.722], [8.622, -0.374, 24.507], [1.621, 8.691, 22.978], [3.371, 0.774, 24.085], [10.379, 8.256, 16.624], [5.134, 3.396, 20.845], [8.62, 7.321, 24.452], [3.13, 6.988, 20.307], [5.12, 7.319, 24.45], [8.623, 2.068, 24.454], [5.12, 3.436, 22.982], [6.872, 4.555, 22.691], [8.621, 3.443, 22.984], [4.141, 2.992, 18.461], [6.618, 8.679, 18.903], [9.658, 5.899, 18.926], [1.623, 7.32, 24.451], [5.122, 8.69, 22.978], [7.089, 5.712, 19.314], [5.576, 1.66, 17.534], [1.623, 4.878, 24.508], [10.511, 8.484, 18.771], [6.866, 2.029, 22.503], [4.259, 3.629, 14.614], [2.4, 4.462, 14.199], [1.628, 1.779, 13.869], [6.222, 2.367, 15.821], [0.174, 0.321, 19.912], [4.769, -0.168, 17.419], [6.537, 9.086, 16.487], [8.736, 9.805, 18.994], [6.84, 3.126, 18.472], [1.704, 9.214, 16.815], [3.081, 7.472, 16.821], [9.931, 2.119, 15.571], [5.157, 5.913, 14.893], [8.737, 2.033, 17.328], [5.03, 7.786, 15.974], [1.103, 0.67, 15.79], [5.069, 8.542, 20.937], [9.782, -0.178, 17.1], [1.82, 1.141, 17.683], [1.082, 4.902, 18.16], [8.374, 7.561, 16.881]]}, "run_times": ["melt and quench of 2 cells with the learned potential PET-MAD, 64 runs (164 atoms): 2,050 to 5,884 s each on 4 vCPUs (AMD EPYC, Intel Xeon).", "r²SCAN relaxation in VASP, 128 runs (164 atoms): 921 to 14,231 s each on 16 vCPUs (AMD EPYC, Intel Xeon).", "HSE06 single point in VASP, 4 runs (164 atoms): 1,206 to 1,840 s each on 16 vCPUs (AMD EPYC)."]}